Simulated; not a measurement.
{"formula": "BaP10", "space_group": "Cmc2_1", "property": "point defect", "of": {"defect": "C on P's site", "site": ["P", "4a", 0, 0.4471, 0.9404]}, "method": {"name": "HSE06 supercell at one k-point, with the atoms held where r²SCAN left them after a search in PBEsol, and corrected for its size", "program": "VASP 6.6.1, with our DFT code for the band gap and the permittivities, and pydefect 0.10.1 for the correction", "known_error": "Only two deep acceptors' levels were checked, which were 0.06 and 0.13 eV deeper than measured."}, "notes": ["Only the nearest neighbours are listed, so longer bonds may be left out.", "The remaining notes are on the crystal's structure and ground state.", "The gap in r²SCAN is typically 20 to 30% too narrow, by our tests."], "caution": "Some of these results are doubtful; see the notes after them.", "values": {"host_band_gap_eV": 1.95, "stable_charges": [1, 0, -1], "transition_levels": [{"charges": "+1/0", "above_valence_band_eV": 0.15, "below_conduction_band_eV": 1.8}, {"charges": "0/-1", "above_valence_band_eV": 0.63, "below_conduction_band_eV": 1.32}]}, "structure": {"cell": {"a": 6.485, "b": 12.864, "c": 12.119}, "sites": [["Ba", "4a", 0, 0.1868, 0], ["P", "4a", 0, 0.0682, 0.4482], ["P", "4a", 0, 0.0907, 0.726], ["P", "4a", 0, 0.1879, 0.5779], ["P", "4a", 0, 0.3901, 0.4005], ["P", "4a", 0, 0.4087, 0.2234], ["P", "4a", 0, 0.4471, 0.9404], ["P", "8b", 0.2453, 0.3746, 0.8409], ["P", "8b", 0.2496, 0.0228, 0.1906]], "relaxed_in": "r²SCAN", "starting_structure": "a calculated one from the Materials Project"}, "ground_state": {"method": "r²SCAN", "program": "our DFT code", "energy_above_hull_meV_per_atom": 0, "magnetic_order": "none"}, "notes_on_the_results": {"notes": ["Charges from +3 to −1 were calculated, in a supercell of 66 atoms whose images lie 11.7 Å apart. There, at one mean-value k-point, away from Γ, VASP relaxed 17 defect structures with PBEsol, and then, with r²SCAN, the best at each charge that the defect held. A relaxation stops, often at its first step in the second functional, once it is predicted to gain under 4 meV more in the first or 8 meV in the second, and that gain is counted. One that runs out of steps may have up to 50 meV left. The size correction (after Kumagai and Oba) uses a static permittivity of 10.1 to 14.3 by axis. Of three sites it is on the one that is lowest at a charge of −1, by 0.25 and 1.15 eV in PBEsol. Its other charges were started only there, and on another site its levels may differ. Of the eight sites that P has, only three were calculated.", "VASP then ran HSE06 on three of the defect's structures and on the perfect cell, with the atoms held. Those are the states that were stable in r²SCAN or might become so, and the hybrid hasn't tested any other charge. The valence-band top is the perfect cell's highest level, moved by r²SCAN's step from its k-point to the true top, and the gap of 1.9 eV is HSE06's by our DFT code.", "As the Fermi level rises through the gap, the defect's charge goes from +1 to 0, then −1. (+1/0) lies 0.15 eV above the valence-band top and 1.80 eV below the conduction-band bottom. (0/−1) lies 0.63 eV above the valence-band top and 1.32 eV below the conduction-band bottom.", "Counting from the valence-band top, the study from r²SCAN's energies, in the same gap, has (+1/0) at 0.19 eV; (0/−1) at 0.69 eV.", "At a charge of −1, it has 3 P at 1.78 to 1.82 Å, where P had 3 P at 2.15 to 2.20 Å, and lies 0.4 Å off the site. At a charge of 0, with one unpaired electron and 48% of the atoms' spin on one C, it has 3 P at 1.81 Å, where P had 3 P at 2.15 to 2.20 Å, and lies 0.5 Å off the site. At a charge of +1, it has 3 P at 1.79 to 1.83 Å, where P had 3 P at 2.15 to 2.20 Å, and lies 0.7 Å off the site.", "At a charge of +1, HSE06 leaves a force of 0.7 eV/Å, net of any in the perfect cell, on an atom, so that state might gain up to some tenths of an eV by relaxing."]}, "run_times": {"this_property": ["Our DFT code, r²SCAN single point (22 atoms, 24 k-points): 17 s on 4 vCPUs (Intel Xeon 6975P-C).", "Our DFT code, HSE06 single point with band energies (22 atoms, 75 k-points, bands at 5 k-points): 7.6 min on 32 vCPUs (Intel Xeon).", "Our DFT code, r²SCAN single point with band energies (22 atoms, 75 k-points, bands at 4 k-points): 14 s on 4 vCPUs (AMD EPYC 9R45).", "Our DFT code, r²SCAN DFPT Γ-point phonons, permittivity and Born charges with their ground state (22 atoms, 48 k-points, further k-points of its own for the field's response): 2.4 min on 16 vCPUs (AMD EPYC).", "pydefect, finite-size charge corrections, 19 runs: 2 to 3 s each on 4 vCPUs, summing to 45 s.", "Its runs, timed or not, include those on the perfect crystal, and the semilocal search for the defect's structures."]}}